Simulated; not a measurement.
{"formula": "CuWO4", "space_group": "P-1", "property": "the elastic constants, and the bulk, shear and Young's moduli", "method": {"name": "small strains, starting from the crystal as relaxed in RPBE", "program": "our DFT code", "run_in": "RPBE", "as_run": ["Our DFT code strained the relaxed crystal, in RPBE."], "by_quantity": ["bulk modulus: RPBE, Hill's mean"], "in_general": "The cell is strained slightly along each independent direction, its atoms are relaxed, and the elastic constants are read from the stresses, in the ground state's own method and magnetic order. The moduli are Hill's means for a dense polycrystal at 0 K. They say how a perfect crystal gives at first, and nothing of when it yields or breaks. Our DFT code, VASP or ABINIT gives the forces and stresses, and our own scripts fit the constants to them. Outside our DFT code they also relax the atoms, and they correct VASP's stress for its cutoff."}, "notes": ["Our DFT code strained the relaxed crystal, in RPBE."], "caution": "Some of these results are doubtful; see the notes after them.", "structure": {"cell": {"a": 5.28, "b": 4.958, "c": 6.695, "alpha": 83.08, "beta": 70.69, "gamma": 80.78}, "sites": [["Cu", "2i", 0.0063, 0.2532, 0.3445], ["W", "2i", 0.4775, 0.2717, 0.8459], ["O", "2i", 0.2306, 0.8939, 0.375], ["O", "2i", 0.2767, 0.4694, 0.6997], ["O", "2i", 0.2911, 0.9849, 0.9508], ["O", "2i", 0.2971, 0.4359, 0.1316]], "relaxed_in": "RPBE", "starting_structure": "a measured one from the Crystallography Open Database"}, "values": {"bulk_modulus_in_GPa": 53, "shear_modulus_in_GPa": 28, "Young's_modulus_in_GPa": 71}, "notes_on_the_results": {"notes": ["Elastic constants in GPa (atoms relaxed under strains of about 1%, x along a and y in the plane of a and b): C₁₁ = 111, C₁₂ = 68.0, C₁₃ = 65.4, C₂₂ = 174, C₂₃ = 64.8, C₃₃ = 137, C₄₄ = 49.8, C₅₅ = 36.9, C₆₆ = 49.6, C₁₄ = −6.0, C₁₅ = −38.2, C₁₆ = −38.1, C₂₄ = −21.9, C₂₅ = −4.8, C₂₆ = −38.4, C₃₄ = −39.9, C₃₅ = −45.0, C₃₆ = −13.8, C₄₅ = −1.9, C₄₆ = 2.7, C₅₆ = −5.6.", "A polycrystal, by Hill's mean: bulk modulus 52.6 GPa, shear modulus 27.7 GPa, Young's modulus 70.6 GPa, Poisson's ratio 0.28. The crystal is so anisotropic that the mean is only a rough guide, since Reuss's and Voigt's bounds put the bulk modulus between 14.2 and 90.9 GPa and the shear modulus between 13.1 and 42.2 GPa."]}, "run_times": {"this_calculation": ["Our DFT code, RPBE relaxation in a fixed cell for the elastic constants, 13 runs (24 atoms, 168 k-points, spin-polarised): from 47 s (3 steps) to 2.5 min (6 steps) on 16 vCPUs, summing to 19 min."]}}